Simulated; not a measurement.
{"step": "IrF* → Ir* + F*", "covered_by": "I*, 3 in the cell, or 2.9 a nm²", "face": "Ir(111)", "about": "Part of a network of reactions for the thermal atomic layer deposition of Ir on itself. The slab was cut from the crystal at rev-vdW-DF2's lattice (a = 3.859 Å), and is 11.1 Å thick, with its lowest 67% of atoms held. In rev-vdW-DF2's tests of this slab with Cl, CO and an adatom, a finer k-mesh than the energies' moved an energy of adsorption by up to 0.02 eV (1.0%), a wider cell (where the site was the same) by 0.05 eV (2.3%), and more held layers by 0.06 eV (2.9%), where the percentages are of those energies' mean size.", "method": "Plane-wave PAW DFT in our DFT code. rev-vdW-DF2 made the structures and vibrations, from starts that learned potentials proposed, and r²SCAN+rVV10, optB88-vdW and RPBE are single points on those structures. optB88-vdW is close kin to rev-vdW-DF2, so their agreement shows little. RPBE has no dispersion, so it binds large fragments too weakly, to the slab and to each other. A star marks what is adsorbed. Energies are electronic, with no zero-point energy unless they say so. PET-MAD ran with D3 dispersion. The slab is Ir96, with its lowest 64 atoms held, in a cell of 1.03 nm² by 27.5 Å, with a dipole correction. Its k-mesh is 2×2 shifted for structures and 3×3 shifted for energies, which are extrapolated from a Gaussian smearing of 0.2 eV. Each energy had a search for lower electronic states. rev-vdW-DF2's also tested for a magnet, and the other methods have spin only where it found one. In a bond or a structure the slab's atoms are marked (s) and the layer's (l), and z is from the slab's highest atom under the layer alone. Atoms count as bonded within 1.22 times the sum of their covalent radii plus 0.1 Å, and hollows of different stacking aren't told apart. Wavenumbers are with the slab held still, so by the reduced mass the stretch of a bond to one of its atoms is too low, by up to about half where that atom is much the lighter. The layer is held still too, so the stretch of a heavy atom's bond to one of its light atoms can be several times too low. The layer's copies are spectators, and whatever the equation names is added to them. Every structure has that same count, which stay whole on the slab but are arranged anew, and its energy is taken against the layer alone, as its own search arranged it, which needn't be the lowest way. What is added can squeeze the spectators into the rest of a small cell, which can cost more than on a wide face at this coverage. Only a metal atom that is added, bare or in a complex, may bond to spectators, and not if one of its ligands is their like. Any other bond to one counts as another species, and so as another step. Whether such a layer would form, or last at a process's temperature, isn't tested here. Each reactant and product is at its lowest found, in a cell of its own with the whole layer.", "the_layer_alone_in_rev-vdW-DF2": {"copies_by_their_bonds": {"I to 3 Ir": 3}}, "search": "The learned potential PET-MAD began 18 scans and 40 guesses with the bonds half made, tried tops in 64 further arrangements of the spectators, and refined the lowest. DFT tried 3 of its lowest paths, and a lower one may exist. Moves between sites, of the spectators too, are taken to be faster than the step.", "known_errors": ["Against 15 barriers of small molecules on Ru, Rh, Ir and NiAl, derived from measurements (three are those of functionals that match molecular beams, one of them RPBE), the mean absolute error was 0.41 eV (46% of the mean size) in rev-vdW-DF2, 0.50 (55%) in r²SCAN+rVV10, 0.35 (39%) in optB88-vdW and 0.16 (18%) in RPBE. On average rev-vdW-DF2 put the 7 from the gas 0.56 eV (77%) too low, the 5 splittings on the surface 0.29 eV (31%) too low and the 3 recombinations 0.28 eV (22%) too high. In rev-vdW-DF2, 29 differences between them of over 0.2 eV (0.87 on average) were 58% off, and 86% had the right sign. So rev-vdW-DF2 missed our pass mark (0.2 eV and 25%, with differences under 50% off and 85% right in sign). RPBE met it. Trends between faces are barely tested. No measured case had a halogen, a precursor or a large ligand, or was on Mo or a silicide.", "In all 26 whole reactions that were checked against tabulated enthalpies (of metal halides, carbonyls and RuO₄), all four methods put the way from the gaseous precursor to the film too far uphill, by a mean 1.6 to 1.9 eV a molecule (47% to 57% of the mean size). Their spread doesn't show this error, and how it's shared among the steps is unknown.", "That check is of clean faces. Among spectators only two values were checked, water's binding among O on Ru and CO's barrier to burning among O on Rh (with 0.44 of a layer, against the measured 0.5), and the mean absolute error was 0.18 eV (20% of the mean size) in rev-vdW-DF2, 0.33 (37%) in r²SCAN+rVV10, 0.18 (21%) in optB88-vdW and 0.27 (30%) in RPBE. These are too few for a pass.", "A lower arrangement may exist. A fragment that is no step's reactant has seldom had such a start.", "Of 161 random states and tops on covered faces, a search twice as long from another seed found one lower by over 0.1 eV for 29 (18%), by 1.12 eV at most, and only a higher one for 25. It found one for 1 of the 2 that had none.", "In 14 random cases with no spin in the narrower cells, VASP's r²SCAN+rVV10 gave the saddles' heights over their two ends within 0.008 eV of this program's on average (1.0% of their mean size), and 0.04 eV at worst."], "outcome": "The top is a saddle that was converged on DFT's forces, with a negative curvature along its mode. DFT relaxations from its two sides gave the structures before and after it. Those could stop at 0.05 eV/Å, so either may be a shelf and no true minimum.", "top_above_the_reactants_eV": {"covered": {"rev-vdW-DF2": 1.29, "r²SCAN+rVV10": 1.36, "optB88-vdW": 1.2, "RPBE": 1.36, "range": "0.16 eV, 12% of their mean size (0.16 eV without RPBE)"}, "clean": {"rev-vdW-DF2": 1.37, "r²SCAN+rVV10": 1.42, "optB88-vdW": 1.29, "RPBE": 1.5}}, "top_above_the_products_eV": {"covered": {"rev-vdW-DF2": 0.45, "r²SCAN+rVV10": 0.42, "optB88-vdW": 0.48, "RPBE": 0.5, "range": "0.08 eV, 17% of their mean size (0.06 eV without RPBE)"}, "clean": {"rev-vdW-DF2": -0.02, "r²SCAN+rVV10": -0.02, "optB88-vdW": -0.05, "RPBE": -0.01}}, "reaction_energy_eV": {"covered": {"rev-vdW-DF2": 0.84, "r²SCAN+rVV10": 0.94, "optB88-vdW": 0.72, "RPBE": 0.86, "range": "0.22 eV, 26% of their mean size (0.22 eV without RPBE)", "signs": "agree"}, "clean": {"rev-vdW-DF2": 1.38, "r²SCAN+rVV10": 1.44, "optB88-vdW": 1.34, "RPBE": 1.51}}, "rise_of_the_top_from_the_clean_face_eV": {"rev-vdW-DF2": -0.03, "r²SCAN+rVV10": 0.0, "optB88-vdW": -0.07, "RPBE": -0.01, "range": "0.07 eV, of values near zero (0.07 eV without RPBE)", "signs": "too near zero to tell"}, "rates": {"about": "By transition-state theory, at kT/h over the highest in free energy of the top and the two sides, with no tunnelling, diffusion or count of equivalent paths. Where two fragments meet, a constant is per site, and is to be multiplied by both coverages. The adsorbate's atoms vibrate harmonically on a rigid slab, with imaginary modes and those under 50 cm⁻¹ raised to that, which understates the entropy of what is loosely bound. They leave out the layer's own vibrations and the entropy of its arrangements.", "°C": [200, 300, 400], "forward": {"rev-vdW-DF2_zero_point_change_to_the_top_eV": -0.02, "rev-vdW-DF2_prefactor_over_the_top_at_300_°C_per_s": "2.4e+12", "log10_rate_constant_per_s": {"rev-vdW-DF2": [-1.2, 1.2, 2.9], "r²SCAN+rVV10": [-1.9, 0.6, 2.4], "optB88-vdW": [-0.2, 2.0, 3.6], "RPBE": [-1.9, 0.6, 2.4], "range": [1.7, 1.4, 1.2], "range_without_RPBE": [1.7, 1.4, 1.2]}}, "backward": {"rev-vdW-DF2_zero_point_change_to_the_top_eV": -0.02, "rev-vdW-DF2_prefactor_over_the_top_at_300_°C_per_s": "6.9e+12", "log10_rate_constant_per_s": {"rev-vdW-DF2": [8.2, 9.0, 9.6], "r²SCAN+rVV10": [8.5, 9.3, 9.8], "optB88-vdW": [7.9, 8.8, 9.4], "RPBE": [7.7, 8.6, 9.3], "range": [0.8, 0.7, 0.5], "range_without_RPBE": [0.6, 0.5, 0.4]}}}, "in_rev-vdW-DF2": {"apart": {"IrF*": "Ir to 3 Ir", "Ir*": "Ir to 3 Ir; Ir to a spectator's I (×2)", "F*": "F to 1 Ir"}, "along_the_path": {"before": {"eV_against_the_top_on_the_structures_mesh": -0.91, "parting_Ir1–F2_Å": 1.91, "bonded": "Ir to 3 Ir; Ir to a spectator's I"}, "top": {"eV_against_the_top_on_the_structures_mesh": 0.0, "parting_Ir1–F2_Å": 2.16, "bonded": "Ir to 3 Ir; Ir to a spectator's I"}, "after": {"eV_against_the_top_on_the_structures_mesh": -0.19, "parting_Ir1–F2_Å": 3.13, "bonded": "Ir to 3 Ir; F to 1 Ir; Ir to a spectator's I"}}, "at_the_top": {"bonds_to_the_slab_Å": {"Ir1–Ir(s)": [2.4, 2.52, 2.56]}, "own_bonds_Å": {"Ir1–F2": 2.16}, "bader_charge_e": -0.39, "bader_charges_e": {"Ir1": 0.24, "F2": -0.63}, "work_function_eV": {"the_layer_alone": 4.5, "with_it": 4.9}, "wavenumbers_cm-1": "126i 75 99 135 156 310", "to_the_nearest_spectators_Å": ["Ir1–I(l) 2.69", "F2–I(l) 3.92", "F2–I(l) 4.31"], "structure_Å": "Ir1 0.00 0.00 1.83; F2 1.79 1.11 2.31; Ir(s) -1.69 -0.78 0.07; Ir(s) 1.19 -0.86 -0.07; Ir(s) -0.31 1.70 0.01; I(l) -0.15 -2.52 2.76; I(l) 5.16 3.10 2.19; I(l) 5.16 -1.58 2.20"}}, "notes": ["Where a top lies below the reactants or the products, the barrier is only the rise to the higher of those."], "run_times": ["a search for a fragment's layers with the learned potential PET-MAD (106 atoms): 1,643 s on 16 vCPUs (AMD EPYC).", "anneals by molecular dynamics, and relaxations with a learned potential, and not DFT (99 atoms): 94 s on one shared H100.", "relaxations with a learned potential, and not DFT (99 atoms): 1 s on one shared H100.", "rev-vdW-DF2 relaxation of a slab in our DFT code, 4 runs (99 atoms): 97 to 131 s each on 16 vCPUs (AMD EPYC, Intel Xeon).", "rev-vdW-DF2 single point on a slab in our DFT code, with a search for lower electronic states, 3 runs (99 to 101 atoms): 75 to 518 s each on 16 vCPUs (AMD EPYC, Intel Xeon).", "a search for a fragment's poses with the learned potential PET-MAD (98 atoms): 135 s on 16 vCPUs (AMD EPYC).", "a search for a step's saddles with the learned potential PET-MAD, 2 runs (98 to 101 atoms): 898 to 2,061 s each on 16 vCPUs (AMD EPYC, Intel Xeon).", "a search for a fragment's poses among spectators with the learned potential PET-MAD (101 atoms): 196 s on 16 vCPUs (AMD EPYC).", "rev-vdW-DF2 search for a saddle and its ends in our DFT code, with the learned potential PET-MAD choosing the steps (101 atoms): 1,424 s on 16 vCPUs (AMD EPYC).", "r²SCAN+rVV10 single point on a slab in our DFT code, with a search for lower electronic states, 2 runs (99 to 101 atoms): 286 to 381 s each on 16 vCPUs (AMD EPYC, Intel Xeon).", "optB88-vdW single point on a slab in our DFT code, with a search for lower electronic states, 2 runs (99 to 101 atoms): 90 to 248 s each on 16 vCPUs (AMD EPYC, Intel Xeon).", "RPBE single point on a slab in our DFT code, with a search for lower electronic states, 2 runs (99 to 101 atoms): 61 to 64 s each on 16 vCPUs (AMD EPYC).", "rev-vdW-DF2 force constants of an adsorbate by finite differences in our DFT code (101 atoms): 355 s on 16 vCPUs (Intel Xeon)."]}